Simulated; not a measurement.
{"capacitor": "A film of wurtzite AlN (0001), 8 cation planes thick, at the polar bulk's lattice, between Cu(001) electrodes", "model": "It's a periodic stack at 0 K, which starts as one domain with abrupt, coherent interfaces, though the search may move their outermost anions. One slab of the electrode joins the film's top to the next image's bottom, which shorts the capacitor. The cell's area is 41.6 Å², each plane has 5 of the film's cations, and the electrodes are strained onto it. Unless a change is named, the film starts stoichiometric, in whole bilayers. Polarisation is counted from the flat, layered form's, so it points to the metal-polar face.", "method": "Plane-wave PAW DFT in VASP 6.6.1 at 520 eV, with 4 irreducible k-points, Gaussian smearing of 0.15 eV and no spin. For each face the learned potential PET-MAD proposed structures, from a basin-hopping search of the registry and the outermost atoms' places, at one orientation of the electrode. The whole stack's atoms and its third cell vector were then relaxed in r²SCAN+rVV10, with PET-MAD proposing the steps. Every other method is a single point on that structure. A barrier is the distance from the Fermi level to the film's band edge, extrapolated to its outermost cations along the straight line of the electrostatic potential at its middle's atoms, whose slope is the field. In a polar (001) fluorite that line is fitted with a tail from each face, which falls to 31% a plane, so its field is the one that the middle would have without the faces' distortions. r²SCAN+rVV10's edges are those of a crystal that repeats the film's middle, on a Γ-centred mesh and without spin–orbit coupling. Each other method's edges are those, moved by its difference from r²SCAN+rVV10 in the bulk. r²SCAN+rVV10, PBEsol, LDA and RPBE, whose gaps are too small, are each self-consistent in the whole stack. The values with HSE06's edges keep r²SCAN+rVV10's potential and Fermi level in the stack. The polarisation is the Berry phase of the crystal that repeats the middle, and the displacement field adds the electrons' response to the film's field, by PBEsol's optical permittivity. A layer's offset is null where it lacks a fifth or more of the bulk's anions. A contact is a pair within 1.2 times the sum of its covalent radii, and isn't a bond where anions lie between two metals.", "known_errors": "These ideal interfaces miss our marks against measured ones, which are rough, oxidised and full of defects. Our 52 barriers with HSE06's edges are a mean of 0.6 eV (28%) off, counting three that we couldn't calculate as wholly wrong, and their changes between electrodes 0.47 eV (94%), with 71% of signs right. In GaN the Fermi level always came out too near the valence band, by up to 1.2 eV. In our own tests, HSE06 in the whole stack differed from its edges alone by a mean of 0.15 eV, and by up to 0.7 (25%). An electrode twice as thick moved two stacks' barriers by up to 0.07 eV (3%), and Quantum ESPRESSO matched VASP's PBEsol barriers to a mean of 0.01 eV (under 1%). The barriers' changes on switching also miss our mark. Eight are a mean of 0.7 eV (130%) from measured ones, which is worse than guessing no change. SrRuO₃'s screening length on BaTiO₃ is 2.1 and 3.4 times two measured ones. An electrode twice as thick moved two stacks' changes by 0.05 eV (14 and 10%). Faces of nearly the same energy can have very different barriers, and the search can miss a lower one. Between HfO₂, Hf₀.₅Zr₀.₅O₂ and ZrO₂ on one electrode, beyond the usual shift between those films, 30% of the barriers differed by over 0.25 eV (14% of their mean), and the worst by 2.5 eV, which can reverse the change on switching. So such a difference may come from the face that was found, and not from the film or electrode.", "numerical_checks": "The relaxation took 4 DFT points, and left a largest force of 0.020 eV/Å. A single point with spin ended with no moment over 0.05 µB. A finer k-mesh moves PBEsol's barriers by up to 0.018 eV (0.4% of its gap), and the voltage across the film from -0.815 to -0.803 V (by 1%).", "doubts": ["The electrode is strained by up to 6.4%."], "the_film's_bulk": {"lattice": "stress-free", "atoms_in_its_cell": 4, "that_cell's_r²SCAN+rVV10_edges_A": [3.101, 3.101, 4.968], "angles_deg": [90.0, 90.0, 120.0], "gaps_eV": {"r²SCAN+rVV10": 4.93, "PBEsol": 4.22, "LDA": 4.32, "RPBE": 4.34, "TASK": 6.01, "HSE06": 5.67}, "the_polar_phase's_r²SCAN+rVV10_polarisation_across_the_film_uC_per_cm2": 135.2, "its_PBEsol_optical_permittivity": 4.7}, "the_electrodes": {"crystal": "fcc Cu", "face": "Cu(001)", "r²SCAN+rVV10_bulk_a_b_c_A": [3.569, 3.569, 3.569], "principal_strains_to_fit_the_film_percent": [6.4, 2.4], "atomic_planes": 6, "atoms_in_its_first_plane": {"Cu": 6}}, "on_switching": {"about": "The downward state is the upward one inverted. Each polarity has its own lowest interfaces, so these include any change in their bonding or registry, which a real electrode may not follow. The effective screening length is ε₀ times the barrier's change over the displacement field's, and is negative where that bonding outweighs the imperfect screening.", "either_electrode": {"electron_barrier_with_the_polarisation_pointing_away_less_towards_it_eV": {"r²SCAN+rVV10": 0.87, "PBEsol": 0.81, "LDA": 0.84, "RPBE": 0.81, "the_methods_agree_in_sign": "yes", "PBEsol_on_a_finer_k-mesh": 0.8}, "r²SCAN+rVV10_effective_screening_length_A": 0.029}}, "polarised_upwards": {"outcome": "It stays polar, with 98% of the bulk's polarisation across its middle.", "between_the_outermost_cation_planes_A": 17.41, "barriers_at_the_bottom_and_top_eV": {"HSE06's edges on r²SCAN+rVV10's line-up": {"for_electrons": [3.59, 2.73], "for_holes": [2.05, 2.92]}, "r²SCAN+rVV10": {"for_electrons": [3.5, 2.63], "for_holes": [1.4, 2.27]}, "PBEsol": {"for_electrons": [2.97, 2.16], "for_holes": [1.22, 2.04]}, "LDA": {"for_electrons": [3.09, 2.25], "for_holes": [1.2, 2.05]}, "RPBE": {"for_electrons": [3.04, 2.23], "for_holes": [1.27, 2.08]}, "PBEsol_on_a_finer_k-mesh": {"for_electrons": [2.96, 2.15], "for_holes": [1.24, 2.04]}}, "upward_field_in_the_film_MV_per_cm": {"r²SCAN+rVV10": -5.0, "PBEsol": -4.7, "LDA": -4.9, "RPBE": -4.6}, "r²SCAN+rVV10_in_the_middle": {"upward_polarisation_of_its_structure_at_no_field_uC_per_cm2": 132.8, "upward_displacement_field_uC_per_cm2": 130.7, "strain_across_the_film_percent": -0.2}, "r²SCAN+rVV10_cation_planes_from_the_bottom": {"height_A": [0.0, 2.48, 4.96, 7.44, 9.92, 12.4, 14.88, 17.41], "cations'_offset_above_their_layer's_anions_A": [0.55, 0.57, 0.58, 0.57, 0.57, 0.57, 0.57, 0.62], "that_offset_in_the_bulk_A": [0.59, 0.59, 0.59, 0.59, 0.59, 0.59, 0.59, 0.59], "states_at_the_Fermi_level_per_eV_and_cation": [0.0031, 0.00092, 8.5e-05, 2.9e-05, 9.6e-05, 0.00043, 0.0058, 0.028], "cations'_mean_Bader_charge_e": [2.41, 2.41, 2.41, 2.41, 2.41, 2.41, 2.41, 2.2]}, "r²SCAN+rVV10_interfaces": {"bottom": {"outermost_cations_to_the_electrode's_first_plane_A": 2.42, "that_plane's_buckling_A": 0.05, "outermost_non-metals'_heights_beyond_those_cations_A": {"N": [0.51, 0.52, 0.54, 0.58, 0.63]}, "contacts_from_the_film_to_the_electrode": [{"pair": "N–Cu", "per_nm2": 14.4, "shortest_and_mean_A": [1.93, 2.03]}, {"pair": "Al–Cu", "per_nm2": 24.0, "shortest_and_mean_A": [2.62, 2.87]}], "Bader_charge_of_the_electrode's_nearer_half_e_per_nm2": 3.28, "outermost_non-metals'_mean_Bader_charges_e": {"N": -2.14}, "search": "Of 192 structures relaxed on PET-MAD, no other was distinct and low enough to try in DFT."}, "top": {"outermost_cations_to_the_electrode's_first_plane_A": 2.18, "that_plane's_buckling_A": 0.08, "outermost_non-metals'_heights_beyond_those_cations_A": {"N": [-0.64, -0.63, -0.63, -0.61, -0.61]}, "contacts_from_the_film_to_the_electrode": [{"pair": "Al–Cu", "per_nm2": 31.2, "shortest_and_mean_A": [2.58, 2.73]}], "Bader_charge_of_the_electrode's_nearer_half_e_per_nm2": -4.28, "outermost_non-metals'_mean_Bader_charges_e": {"N": -2.39}, "search": "Of 192 structures relaxed on PET-MAD, no other was distinct and low enough to try in DFT."}}, "r²SCAN+rVV10_structure": {"formula": "N40Al40Cu36", "cell_A": [[0.0, 5.371, 0.0], [-7.752, 2.685, 0.0], [1.659, 2.661, 30.365]], "only_these_atoms_are_printed": "those from 0.7 Å inside the outermost cations' planes to 3.7 Å outside", "atoms_x_y_z_A": "Cu -5.67 3.70 -2.43; Cu -2.98 3.70 -2.43; Cu -0.31 3.71 -2.42; Cu -0.53 1.03 -2.41; Cu -5.51 6.42 -2.41; Cu -3.04 1.06 -2.39; N -4.40 6.27 -0.63; N -1.32 0.90 -0.58; N -7.51 6.26 -0.54; N -5.96 3.57 -0.52; N -2.86 3.57 -0.51; Al -4.41 2.68 0.00; Al -5.96 5.36 0.00; Al -7.51 2.68 0.00; Al -1.31 2.68 0.00; Al -2.86 5.35 0.00; N -1.31 2.68 16.77; N -4.43 2.69 16.78; N -5.96 5.37 16.79; N -7.53 2.69 16.80; N -2.86 5.37 16.80; Al -2.87 3.57 17.38; Al -7.51 6.26 17.38; Al -5.98 3.58 17.42; Al -4.41 6.27 17.43; Al -1.32 0.91 17.45; Cu -2.66 5.05 19.54; Cu -0.04 5.04 19.55; Cu -5.26 5.03 19.59; Cu -5.20 2.33 19.60; Cu -2.64 2.32 19.62; Cu -0.07 2.32 19.62"}}, "run_times": ["r²SCAN+rVV10 relaxation of the film's bulk crystal in VASP (4 atoms): 126 s on 32 vCPUs (AMD EPYC).", "r²SCAN+rVV10, PBEsol, LDA, RPBE, TASK band edges of the film's bulk crystal in VASP (4 atoms): 22 s on 32 vCPUs (AMD EPYC).", "HSE06 band edges of the film's bulk crystal in VASP (4 atoms): 49 s on 32 vCPUs (AMD EPYC).", "r²SCAN+rVV10 Berry phases and PBEsol optical permittivity of the film's bulk crystal in VASP (4 atoms): 206 s on 32 vCPUs (Intel Xeon).", "r²SCAN+rVV10 relaxation of an electrode's bulk crystal in VASP (4 atoms): 247 s on 16 vCPUs (AMD EPYC).", "search for an interface's structure with the learned potential PET-MAD, 2 runs (76 atoms): 398 to 468 s each on 32 vCPUs (AMD EPYC).", "first relaxation of a capacitor with the learned potential PET-MAD (116 atoms): 17 s on 8 vCPUs (AMD EPYC).", "r²SCAN+rVV10 relaxation of a capacitor in VASP, with steps from PET-MAD (116 atoms): 2,689 s on 32 vCPUs (AMD EPYC).", "r²SCAN+rVV10 single point of a capacitor in VASP, with Bader charges by critic2 (116 atoms): 906 s on 32 vCPUs (AMD EPYC).", "PBEsol, LDA, RPBE single points of a capacitor in VASP (116 atoms): 644 s on 32 vCPUs (AMD EPYC).", "PBEsol single point of a capacitor in VASP (116 atoms): 768 s on 32 vCPUs (AMD EPYC).", "r²SCAN+rVV10 single point of a capacitor with spin in VASP (116 atoms): 1,651 s on 32 vCPUs (AMD EPYC).", "single points of a capacitor in VASP, with no result: 1,011 s on 32 vCPUs (AMD EPYC).", "r²SCAN+rVV10 band edges and Berry phase of a crystal that repeats the film's middle in VASP (4 atoms): 59 s on 32 vCPUs (AMD EPYC)."]}